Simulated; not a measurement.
{"formula": "K2Ru(NO)(NO2)2Cl3", "space_group": "P2_1/m", "property": "orbital make-up of the electronic states", "method": {"name": "r²SCAN, with Löwdin's projections of the states", "program": "our DFT code", "known_error": "In our tests on 61 crystals, our DFT code and VASP agreed within 0.05 eV on a centre and 1 point on a share nine times in ten, but another choice of orbitals often changes a share by 10 to 60% of itself, and typically moves a centre by 0.1 eV, or by 0.3 for an early metal's d and 0.7 for a metal's p."}, "notes": ["Our DFT code projects the states on free atoms' orbitals, made orthogonal by Löwdin's method, and our own script averages over energy, so counts and shares are approximate.", "A shell's centre is the mean energy of the middle 80% of its filled states, over all its element's atoms, and its marks are the means around their 10% and 90% points. Its count includes its share of the bonds, so a formally empty shell has one too.", "What a shell has below the lowest energy that is counted, as in the 2s bands of N, O and F, is left out, so its count can be short.", "Energies are from the valence-band top, and states are counted down to −12 eV, or −17 for K 3p. A shell may have gaps between its marks, so its centre is a mean and needn't be a level. Weight in a distant band can pull a mark far out, and the centre too.", "The shares of the highest filled and the lowest empty state are means over any states that are degenerate with them. Those within 0.3 eV can differ, since a flatter band nearby can outweigh that state.", "The rest of the states lies in shells that aren't named, such as most elements' outer s, or in no orbital, as between the atoms. Most metals' empty p shells aren't projected on, so their neighbours' counts and shares take in part of that weight.", "The remaining notes are on the crystal's structure and ground state.", "The gap in r²SCAN is typically 20 to 30% too narrow, by our tests."], "structure": {"cell": {"a": 6.897, "b": 7.653, "c": 10.322, "beta": 102.59}, "sites": [["K", "2e", 0.1047, 0.25, 0.1308], ["K", "2e", 0.7152, 0.25, 0.469], ["Ru", "2e", 0.385, 0.25, 0.7642], ["N", "2e", 0.5014, 0.25, 0.9311], ["N", "4f", 0.1953, 0.0565, 0.803], ["Cl", "2e", 0.208, 0.25, 0.5441], ["Cl", "4f", 0.4, 0.5258, 0.294], ["O", "2e", 0.5629, 0.25, 0.0434], ["O", "4f", 0.1304, 0.5561, 0.7206], ["O", "4f", 0.1542, 0.0526, 0.9141]], "relaxed_in": "r²SCAN", "starting_structure": "a measured one from the Crystallography Open Database"}, "values": {"filled_shells": {"K 3p": {"electrons_per_atom": 6.0, "centre_eV": -11.49, "lower_mark_eV": -11.6, "upper_mark_eV": -11.2}, "Ru 4d": {"electrons_per_atom": 6.3, "centre_eV": -2.31, "lower_mark_eV": -6.5, "upper_mark_eV": -0.1}, "N 2p": {"electrons_per_atom": 2.6, "centre_eV": -7.42, "lower_mark_eV": -9.2, "upper_mark_eV": -3.9}, "Cl 3p": {"electrons_per_atom": 5.5, "centre_eV": -1.53, "lower_mark_eV": -3.0, "upper_mark_eV": -0.4}, "O 2p": {"electrons_per_atom": 4.3, "centre_eV": -4.02, "lower_mark_eV": -8.6, "upper_mark_eV": -0.7}}, "shares_within_0.3_eV_of_the_valence_band_top_percent": {"Ru 4d": 49, "Cl 3p": 38, "O 2p": 10, "N 2p": 1, "the rest": 2}, "shares_within_0.3_eV_of_the_conduction_band_bottom_percent": {"N 2p": 43, "O 2p": 25, "Ru 4d": 25, "Cl 3p": 5, "the rest": 2}, "shares_of_the_highest_filled_state_percent": {"Ru 4d": 47, "Cl 3p": 39, "O 2p": 11, "N 2p": 1, "the rest": 1}, "shares_of_the_lowest_empty_state_percent": {"N 2p": 42, "O 2p": 25, "Ru 4d": 24, "Cl 3p": 5, "the rest": 4}}, "ground_state": {"method": "r²SCAN", "program": "our DFT code", "energy_above_hull_meV_per_atom": 37, "magnetic_order": "none"}, "notes_on_the_results": {"notes": ["The highest energy at which K 3p holds most of the states is −11.40 eV, and the next band begins 0.60 eV above that.", "The remaining notes are on the crystal's structure and ground state.", "The crystal's relaxation began in space group P-1 with 28 atoms in the primitive cell, and ended within 0.03 Å of the higher symmetry of space group P2_1/m."]}, "run_times": {"this_property": ["Our DFT code, r²SCAN single point with density of states (28 atoms, 48 k-points, 432-point k-mesh for the density of states): 89 s on 16 vCPUs (AMD EPYC)."]}}